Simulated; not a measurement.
{"formula": "MnGaF5·2H2O", "space_group": "Imma", "property": "lattice thermal conductivity", "of": {"temperature_K": 600}, "method": {"name": "the phonons' Boltzmann equation with three-phonon, four-phonon and isotope scattering but none by spins, and wave-like tunnelling between branches, on forces from r²SCAN+U", "program": "The DFT code, phono3py 4.13 and FourPhonon 1.3, with our own scripts for the force constants", "known_error": "In our tests near 300 K, some in PBEsol, crystals that were too anharmonic for this method or had imaginary modes came out at 0.3 to 4 times the measured value."}, "notes": ["The crystal is taken as perfectly ordered, and any mixing of its elements on one kind of site, as in a solid solution, would usually lower the conductivity, and greatly if their masses differ widely.", "The forces are those of the antiferromagnetic state that was calculated, at 0 K. Heat that the spins carry is left out, and so is their scattering of phonons. That scattering would lower the lattice's part, above all where the spins are disordered. In our test at 300 K, MnF₂, MnO and MnTe, and NiO and Fe₂O₃ with a U, came out at 0.7 to 1.4 times their measured conductivities, but Cr₂O₃ at 3.4 times.", "An element's sites are numbered in the order in which the structure lists them.", "Wavevectors q are in the reciprocal axes of the conventional cell. After ≡ comes the shortest equivalent one.", "The remaining notes are on the crystal's structure and ground state.", "In our tests on five chlorides and bromides, the gap in r²SCAN with a U was up to 1.5 eV too narrow. We have tested no fluoride, whose gap may be several eV too narrow.", "r²SCAN+U can choose the wrong magnetic order, or give one to a crystal that really has none."], "caution": "Some of these results are doubtful; see the notes after them.", "structure": {"cell": {"a": 7.515, "b": 10.771, "c": 6.6}, "sites": [["Mn", "4a", 0, 0, 0], ["Ga", "4c", 0.25, 0.25, 0.25], ["O", "8h", 0, 0.072, 0.6971], ["H", "16j", 0.1031, 0.0928, 0.6149], ["F", "4e", 0, 0.25, 0.3152], ["F", "16j", 0.2145, 0.1263, 0.0535]], "relaxed_in": "r²SCAN+U (U = 1.7 eV on Mn)", "starting_structure": "a calculated one from the Materials Project"}, "values": {"conductivity_W_per_m_K": null}, "ground_state": {"method": "r²SCAN+U", "program": "dft", "energy_above_hull_meV_per_atom": 0, "magnetic_order": "antiferromagnetic"}, "notes_on_the_results": {"notes": ["The conductivity isn't settled, since in displacements as large as thermal motion's at 600 K the cubic forces are 30.2% of the harmonic ones, and we trust force constants of the lattice at rest only up to 30%. The fitted force constants give no imaginary phonon.", "Its phonons' widths are on average 87.7% of their frequencies, counting none as over 100%, where we trust this perturbation theory only up to 8%. Without four-phonon scattering, whose calculated rates are unsure once they are so high, the mean width would be 9.4%. The solution itself came to 1.64 W/(m K), as a mean over directions. That and the figures below may be far off, and count as no values. In our tests, crystals that were too anharmonic mostly came out at 0.4 to 0.9 times their measured conductivities, but CuI at 4 times. The force constants were fitted to the forces in 54 randomly displaced supercells, with Born charges found by perturbation theory with PBEsol+U, on the crystal as relaxed in that, with a U of 3.9 eV on Mn.", "By direction, the solution came to 2.77 W/(m K) along a, 0.64 along b and 1.52 along c.", "The heat capacity is 3.28 MJ/(m³ K). In displacements as large as classical thermal motion's, the cubic forces are 30% of the harmonic ones. The strongest bonds set that figure, which says little of a loosely held atom. Over all the modes, most of which carry little heat, the phonons' widths are on average 87.7% of their frequencies, and would be 9.4% without four-phonon scattering. Four-phonon collisions make 67% of the scattering of those that carry the heat.", "Half of the heat is carried by phonons below 40 cm⁻¹, and nine tenths below 182, in a spectrum that reaches 3676 and whose widest gap runs from 1697 to 3575. Half is carried by free paths of over 3.8 nm, in modes that hold 0.14% of the heat capacity. Half is carried by phonons that are faster than 3.0 km/s, and half by those that live longer than 1.2 ps. These medians follow whichever modes still carry the heat, so more scattering can raise them. Those figures are of the mean over directions. In the worst one, half of the heat is carried by modes that hold 0.03% of the heat capacity, and the carriers' velocities have a median component that way of 2.7 km/s, and their lifetimes a median of 1.8 ps. In the best, those are 0.39%, 1.9 km/s and 0.10 ps.", "By frequency, in steps of 25 cm⁻¹ from zero, the shares of the heat are 7, 62, 9, 3, 2, 3, 3, 4, 2 and 1%, with 5% above 250. By branch, counted from the lowest at each wavevector, the first 6 carry 17, 47, 15, 1, 1 and 1%, and the other 72 together 20%.", "These are the 8 modes with the largest shares of the heat on this mesh of 210 wavevectors, each with its number of equivalent wavevectors, its frequency, speed and lifetime, and their joint share: branch 2 at q = (0, 1/3, 0), ×2, 35 cm⁻¹, 3.3 km/s, 4.7 ps, 17.1%; branch 3 at q = (0, 0, 1/7), ×2, 34 cm⁻¹, 4.5 km/s, 2.4 ps, 9.5%; branch 2 at q = (0, 1/3, 1/7), ×4, 41 cm⁻¹, 3.0 km/s, 1.8 ps, 8.2%; branch 2 at q = (1/5, 1/3, 0), ×4, 40 cm⁻¹, 2.6 km/s, 1.8 ps, 6.2%; branch 1 at q = (0, 1/3, 0), ×2, 31 cm⁻¹, 2.7 km/s, 1.9 ps, 4.6%; branch 2 at q = (0, 0, 1/7), ×2, 23 cm⁻¹, 3.1 km/s, 2.0 ps, 3.7%; branch 1 at q = (0, 0, 1/7), ×2, 23 cm⁻¹, 3.1 km/s, 1.8 ps, 3.5%; branch 2 at q = (1/5, 1/3, 1/7), ×8, 46 cm⁻¹, 2.6 km/s, 0.62 ps, 3.4%. The modes nearest Γ also stand for the longer waves that the mesh misses, so their shares, and those of the lowest frequencies, depend on the mesh. The four-phonon rates are sampled at random, so the lifetime and share of a mode that is scattered mostly that way can be far off.", "It would be 48% higher without four-phonon scattering, the same with one isotope of each element, and the same by relaxation times. Tunnelling between modes gives 94% of it, or 1.5 W/(m K), which is left out of the shares of the heat above. In grains of 100 nm, whose walls scatter every phonon, it is 1.64 W/(m K), or 100% as much. That includes 1.5 W/(m K) of tunnelling, which was calculated again with the walls' scattering added to the modes' widths. Of the heat in those grains, tunnelling aside, half is carried below 40 cm⁻¹ and nine tenths below 189, and the lowest three branches carry 76%. With tunnelling, the conductivity within such a grain is 2.77 W/(m K) along a, 0.62 along b and 1.52 along c. Tunnelling isn't calculated again for the mean values without four-phonon scattering and with one isotope of each element, but is held at 1.5 W/(m K).", "By the fitted force constants, the lowest optical mode at Γ is 82 cm⁻¹, moving the atoms mostly along b, with 77% of its kinetic energy on O and 11% on Mn; and the lowest mode of the waves that double the cell, at the zone-boundary point q = (0, 0, 1) ≡ (0, 1, 0), is 41 cm⁻¹, with 58% of its kinetic energy on F (58% on F2), 23% on Mn and 17% on O. A mode can be low because its atoms are heavy, so these shares needn't show which atom is held most loosely.", "At 600 K its phonons are strongly damped. Heat then also shifts their frequencies, which is left out, and can change the value by a third or more. The widths and the four-phonon share may be too high, and the conductivity too low, since the crystal has stiff bonds, with phonons up to 3676 cm⁻¹, and where such bonds swing, as in a molecular ion, this method can overstate four-phonon scattering. Hydrogen's zero-point motion is large, and its effect on the force constants is left out. In our test, r²SCAN gave LiH 1.5 times its measured conductivity, and NaH 3 times a pressed pellet's.", "A separate calculation of its harmonic spectrum, by frozen waves, found no imaginary mode at its own wavevectors."]}, "run_times": {"this_property": ["Drawing of randomly displaced supercells: 2 s on 4 vCPUs (AMD EPYC).", "r²SCAN+U single point, 58 runs (spin-polarised): from 8 s (78 atoms, 4 k-points) to 49 s (130 atoms, 2×2×2 k-mesh) on 16 vCPUs, summing to 16 min.", "PBEsol+U single point (26 atoms, 45 k-points, spin-polarised): 18 s on 4 vCPUs (AMD EPYC).", "PBEsol+U single point (26 atoms, 144 k-points, spin-polarised): 11 s on 16 vCPUs (AMD EPYC).", "PBEsol+U relaxation (26 atoms, 45 k-points, spin-polarised, 7 steps): 14 s on 16 vCPUs (AMD EPYC).", "PBEsol+U single point with band energies, 2 runs (26 atoms, 144 k-points, spin-polarised): 14 s (bands at 15 k-points) and 27 s (bands at 91 k-points) on 16 vCPUs (AMD EPYC).", "PBEsol+U DFPT permittivity and Born charges with their ground state (26 atoms, 45 k-points, further k-points of its own for the field's response, spin-polarised): 42 s on 16 vCPUs (AMD EPYC).", "phono3py and FourPhonon, phonon Boltzmann transport with three-phonon scattering and randomly sampled four-phonon processes, after a fit of force constants to given forces (26 atoms, 210 three-phonon q-points): 4.5 min on 16 vCPUs (AMD EPYC).", "Together these used 6.1 vCPU-hours."]}}